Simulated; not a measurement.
{"formula": "NaBa4Al2B8O18Cl3", "space_group": "P4_2nm", "property": "elastic stiffness", "method": {"name": "r²SCAN, from the stresses under strains of about 1% with the atoms relaxed, at 0 K", "program": "dft", "known_error": "In our tests of r²SCAN on semiconductors and insulators without moments, the bulk modulus was typically 6% from the measured one (167 crystals), and the shear modulus 4%, mostly too high (57)."}, "notes": ["The constants are the independent ones, in Voigt's notation, with x along a and y in the plane of a and b.", "The first three moduli are a polycrystal's, as Hill's means of Reuss's and Voigt's bounds, and they give the sound speeds and the Debye temperature. The hydrostatic bulk modulus is a single crystal's, in the limit of zero pressure. The minimum conductivity is Cahill's estimate of what vibrations alone would carry in the same solid fully disordered, at high temperature, and isn't the crystal's.", "An elastically stable crystal can still have unstable vibrations.", "The remaining notes are on the crystal's structure and ground state.", "The gap in r²SCAN is typically 20 to 30% too narrow, by our tests."], "values": {"bulk_modulus_GPa": 62.2, "shear_modulus_GPa": 37.3, "young_modulus_GPa": 93.3, "poisson_ratio": 0.25, "elastically_stable": true, "elastic_constants_GPa": {"C11": 126, "C12": 24.3, "C13": 29.7, "C33": 141, "C44": 40.6, "C66": 17.3}, "density_g_per_cm3": 3.66, "hydrostatic_bulk_modulus_GPa": 62.1, "bulk_modulus_bounds_GPa": [62.1, 62.3], "shear_modulus_bounds_GPa": [34.3, 40.4], "universal_anisotropy_index": 0.89, "bulk_over_shear_modulus": 1.67, "young_moduli_along_x_y_z_GPa": [118, 118, 129], "linear_compressibilities_along_x_y_z_per_TPa": [5.71, 5.71, 4.7], "longitudinal_sound_speed_km_per_s": 5.53, "transverse_sound_speed_km_per_s": 3.19, "mean_sound_speed_km_per_s": 3.55, "debye_temperature_K": 438, "minimum_lattice_thermal_conductivity_W_per_m_K": 1.1}, "structure": {"cell": {"a": 12.113, "c": 6.845}, "sites": [["Na", "2a", 0, 0, 0.0013], ["Ba", "8d", 0.0196, 0.2787, 0.3283], ["Al", "4c", 0.2053, 0.2053, 0.8214], ["B", "4c", 0.2701, 0.2701, 0.1941], ["B", "4c", 0.3189, 0.3189, 0.5262], ["B", "8d", 0.0312, 0.768, 0.7897], ["O", "4c", 0.2008, 0.2008, 0.0779], ["O", "4c", 0.2497, 0.2497, 0.4027], ["O", "4c", 0.3013, 0.3013, 0.7303], ["O", "8d", 0.0598, 0.801, 0.9764], ["O", "8d", 0.0749, 0.2406, 0.731], ["O", "8d", 0.1116, 0.7463, 0.6534], ["Cl", "2a", 0, 0, 0.3895], ["Cl", "4b", 0, 0.5, 0.06]], "relaxed_in": "r²SCAN", "starting_structure": "a measured one from the Crystallography Open Database"}, "ground_state": {"method": "r²SCAN", "program": "dft", "energy_above_hull_meV_per_atom": 0, "magnetic_order": "none"}, "run_times": {"this_property": ["r²SCAN relaxation in a fixed cell for the elastic constants, 5 runs (72 atoms, 24 k-points): from 36 s (3 steps) to 97 s (8 steps) on 16 vCPUs (AMD EPYC), summing to 5.7 min."]}}